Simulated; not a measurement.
{"formula": "Co4Ni15Ga", "space_group": "P4/mmm", "property": "magnetic ground state among collinear orders", "method": {"name": "r²SCAN", "program": "dft", "known_error": "On metals of V to Ni other than oxides and halides in our tests, it told rightly whether a magnet has a net moment or is an antiferromagnet in 82 of 96, made strong magnets' net moments 14% too large on average, and gave moments to 13 of 22 that have no magnetic order. Its competing phases and elements may have used any of our builds. Put on one zero, their energies agreed within 0.13 meV per atom in nine of ten, but about one magnetic run in fifty ended in another state."}, "notes": ["The moments are spins alone, and a site's is that within a sphere whose radius is about 0.4 of its atom's shortest bond.", "A label such as Co1 counts that element's sites, in the structure's order.", "Moments that are too large can reverse the polarisation's sign, as they do in iron.", "r²SCAN puts the magnetic metals Cr, Fe and Co too low in energy beside many of their compounds, so one that has been made can seem unstable, most of all where that element is among its competing phases.", "In our tests r²SCAN made most magnetic metals' net moments too large, a few by over half. A weak moment can be several times too large, and even a large one may not be real."], "caution": "Some of these results are doubtful; see the notes after them.", "values": {"magnetic_order": "ferromagnetic", "kind_of_order_is_decided_in_this_method": true, "net_moment_μB_per_formula_unit": 18.03, "magnetisation_T": 0.98, "site_moments_μB": {"Co1": 2.07, "Co2": 2.09, "Ni1": 0.48, "Ni2": 0.79, "Ni3": 0.83, "Ni4": 0.8, "Ni5": 0.63, "Ni6": 0.81}, "spin_polarisation_at_fermi_level_percent": -69, "list_of_orders": [{"order": "parallel spins", "energy_meV_per_magnetic_atom": 0}, {"order": "spins opposed in none of the Ni4–Ni6 pairs at 2.46 Å, none of the Ni3–Ni6 pairs at 2.47 Å, none of the Co2–Co2 pairs at 3.47 Å and all of the Co1–Co1 pairs at 7.07 Å", "energy_meV_per_magnetic_atom": 7.0}, {"order": "spins opposed in none of the Ni4–Ni6 pairs at 2.46 Å, none of the Ni3–Ni6 pairs at 2.47 Å, all of the Co2–Co2 pairs at 3.47 Å and all of the Co1–Co1 pairs at 7.07 Å (0.8 μB on only 4/5 of the Ni)", "energy_meV_per_magnetic_atom": 27}]}, "structure": {"cell": {"a": 3.492, "c": 17.6}, "sites": [["Co", "2g", 0, 0, 0.2014], ["Co", "2g", 0, 0, 0.4013], ["Ni", "1c", 0.5, 0.5, 0], ["Ni", "2e", 0, 0.5, 0.5], ["Ni", "2h", 0.5, 0.5, 0.2016], ["Ni", "2h", 0.5, 0.5, 0.4002], ["Ni", "4i", 0, 0.5, 0.1028], ["Ni", "4i", 0, 0.5, 0.3015], ["Ga", "1a", 0, 0, 0]], "relaxed_in": "r²SCAN", "starting_structure": "a calculated one from the Alexandria database"}, "ground_state": {"method": "r²SCAN", "program": "dft", "energy_above_hull_meV_per_atom": 22}, "notes_on_the_results": {"notes": ["By their coarse meshes of k-points, the list's energies can be several meV off.", "The polarisation is averaged over about 0.1 eV, and is negative since it favours the minority spin.", "This is the lowest state found from 52 collinear starts. The list's distances and energies, per magnetic atom, are from rougher runs with fewer k-points, on the structure relaxed from parallel spins. With the two compared states relaxed and with the full k-points, the best other state lies 5.8 meV per magnetic atom higher. The list leaves out further states, from +38 up. The atoms that count as magnetic here are all of the Co and 93% of the Ni."]}}